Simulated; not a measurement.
{"film": "amorphous In–Ga–Zn oxide (In:Ga:Zn = 2:1:1)", "defect": "one H in an oxygen vacancy", "method": "Plane-wave PAW DFT in VASP 6.6.1, with the potentials In_d, Ga_d_GW, Zn, O and H, at 450 eV, in a periodic amorphous cell of about 72 metal atoms, made self-consistent at the one k-point (¼, ¼, ¼). Each run begins with a rough one in PBEsol, which in a charged cell gives a BRMIX warning, as it starts from neutral atoms. Every run is a single point at a structure that r²SCAN relaxed in our DFT code, in a cell that a learned potential had quenched. A defect's structure is a minimum from a search about one site. It needn't be the lowest there, nor its charge the stable one. The cell has one defect for about 100 O, and a uniform background cancels any charge. Its O are matched to the perfect film's by the least movement, which also names any vacant site, and a distance from the defect is from the nearest of that site and its H. r²SCAN and LAK are meta-GGAs, and HSE06 is a screened hybrid. A shift is a core electron's binding energy, as XPS sees it, less its element's mean in the perfect cell. An initial-state shift has no hole, and is that of the depth of r²SCAN's 1s level, for the metals too. A shift with the hole comes from the cost in total energy of taking an electron from one atom's O 1s, In 3d, Ga 2p or Zn 2p shell and out of the cell, while the valence electrons relax, without spin, and the atoms and the other core electrons are held. That cost less the 1s level's depth is set against its mean over eight O, or two atoms of that metal, drawn at random from the perfect cell, and the difference is added to the initial-state shift. A defect's cell is aligned with the perfect one on the levels of the half of the atoms that lie furthest from the defect. The atoms described are any hydroxyl's O, the nearest metal to any H on metal and, where electrons are trapped, the nearby metal or pair of metals whose spheres gain most s electrons in r²SCAN. Beside an H, those must also match the metals that hold the electrons in our DFT code. If that leaves no O or no metal, the most changed one is added, which is that within 4 Å whose 1s level the defect moves most, up or down. In, Ga and Zn count as bonded to O within 2.65, 2.35 and 2.5 Å, and to H within 2.45, 2.2 and 2.25, and H to O within 1.3.", "film's_making": "The film is modelled by 8 cubic, periodic and stoichiometric cells of 171 atoms, with no surface and no hydrogen of their own. A learned potential cooled each from a melt, at 10 K/ps from 1,900 to 700 K, at no pressure. r²SCAN relaxed the cells to zero pressure, though a cube keeps a shear stress of about 1 GPa, and aged them: it put a vacancy (neutral, and +2) or a proton at each O, or a hydride beside each metal atom, relaxed, undid that and relaxed again, and kept any form that was over 0.04 eV lower with no O–O or metal–metal bond. A wider search can still find lower ones. A sputtered or ALD film isn't made so, and its structure may differ.", "known_errors": "An initial-state shift can have the wrong sign beside a defect: in our first 450 or so defects, r²SCAN's hole added 0.4 to 1.0 eV at a hydroxyl, and took 0.3 to 1.0 eV from a metal with trapped electrons, 0.2 ± 0.1 from a hydride's metal and 0.1 ± 0.2 from an O beside a vacancy. Beside a charged defect that was alone, with no free carriers, the shifts would be roughly 0.2 eV higher for each positive charge and lower for each negative one, which can be 100% of them, and that isn't added. The few drawn atoms leave the zero of the shifts with a hole unsure by about 0.04 eV, or 8% of a shift of 0.5 eV. In five defects' cells, a cutoff of 600 eV or four k-points moved r²SCAN's shifts by at most 0.01 eV, or 2% of their mean size. Between gases, such shifts were within about 5% of those of PySCF with all electrons, though each metal had only two or three gases. No larger cell was tried, and no second code has repeated a film.", "lab_check": "Against hydroxyls' measured O 1s shifts in eight crystalline hydroxides and oxyhydroxides, r²SCAN's were 14% (0.16 eV) off on average, mostly too small, which passes our bar of 25%. LAK's and HSE06's were 12% off. In amorphous InGaZnO₄, ZnGa₂O₄ and ZnAl₂O₄, seven separations of O 1s from a metal's line, less the same in that metal's own oxide, were 92% (0.23 eV) off in r²SCAN, which misses that bar, though the sources themselves scatter by 0.1 to 0.3 eV. The shifts of metal–metal bonds in GaSe and InSe had the right sign and were 33% too small, but are too few for a test. No shift at a vacancy or a hydride was checked.", "series": "XPS shifts: single H atoms in oxygen vacancies in amorphous In–Ga–Zn oxide (In:Ga:Zn = 2:1:1)", "cell": {"name": "cell 2, site 107", "atoms_with_no_defect": "In36 Ga18 Zn18 O99", "side_Å": 13.01, "film's_density_g/cm³": 6.1}, "charge": "−1", "hydrogen_is": "H on metal", "metals_about_the_vacant_site_in_the_perfect_film": "In3Zn", "atoms_within_4_Å_of_the_defect_or_described_below,_by_their_numbers_in_this_cell,_xyz_in_Å": "the vacant site: 1.88 2.86 0.35; H 170: 0.00 0.00 0.00; Ga 40: 3.01 2.31 -0.65; Zn 57: 0.87 -0.42 -1.35; In 5: 1.72 1.73 1.59; In 31: -0.21 -1.13 1.41; O 167: -0.29 2.27 0.61; In 10: 0.11 4.27 1.08; O 120: 1.71 5.09 -0.72; In 6: -2.12 1.50 0.11; O 98: 0.93 3.27 2.80; O 148: -1.83 0.72 -1.88; O 100: 0.86 -2.32 -1.29; O 92: 1.02 0.04 2.71; O 125: 2.76 0.32 -1.03; Zn 61: 2.82 4.10 2.92; O 118: -1.86 -0.33 2.38; O 88: 2.88 2.91 -2.52; O 80: 3.34 2.21 2.97; O 106: 0.80 0.60 -2.96; O 91: -1.39 -2.71 0.78; O 89: 4.85 2.31 -0.55; O 77: 1.53 5.66 1.97; O 155: 1.43 -2.47 1.71; O 136: -3.41 -0.25 -0.01; O 123: 4.23 4.96 1.73; Ga 53: -0.75 1.59 -3.07; In 28: 3.07 6.20 0.55; O 134: -0.44 3.29 -2.37; In 14: 1.33 4.30 -2.96; In 1: -0.93 -3.43 -1.20; Ga 48: -3.21 -0.54 -1.91; O 131: -0.88 5.56 -0.33; Ga 44: 2.55 -1.29 2.75", "about_this_form": ["A wider search in r²SCAN has since found a lower form at this site and charge.", "Its H is bonded as at charge +1, and metals nearby trap the two further electrons. Except in Ga-rich films with no In, such forms nearly always lie over their site's form at +1 in HSE06, even with the Fermi level at the conduction edge."], "atoms": [{"line": "O 1s of atom 167", "is": "the most changed O within 4 Å", "neighbours_(and_how_many_O_each_metal_has)": "In at 2.05 Å (5 O), In at 2.09 Å (6 O), In at 2.29 Å (4 O)", "from_the_defect_Å": 2.26, "in_the_perfect_film": "Zn at 1.94 Å (4 O), In at 2.12 Å (6 O), In at 2.14 Å (6 O), In at 2.19 Å (6 O)", "moved_from_there_Å": 1.86, "initial-state_shift_in_r²SCAN_eV": -0.61, "of_which_the_change_from_the_perfect_film_eV": -0.83, "shift_with_the_hole_eV": {"r²SCAN": -1.0, "LAK": -1.01, "HSE06": -1.02}}, {"line": "Zn 2p of atom 57", "is": "the nearest metal to an H on metal", "neighbours": "O at 1.89, 1.91 and 2.06 Å; H at 1.66 Å; nearest metal In at 2.88 Å", "from_the_defect_Å": 1.66, "in_the_perfect_film": "O at 1.89, 1.92, 1.94 and 2.13 Å; nearest metal In at 2.90 Å", "moved_from_there_Å": 0.28, "initial-state_shift_in_r²SCAN_eV": 0.55, "of_which_the_change_from_the_perfect_film_eV": 0.66, "shift_with_the_hole_eV": {"r²SCAN": 0.09, "LAK": 0.0, "HSE06": 0.1}}, {"line": "Ga 2p of atom 40", "is": "a metal with a share of the trapped electrons", "neighbours": "O at 1.84, 1.96 and 2.04 Å; nearest metal In at 2.66 Å", "from_the_defect_Å": 1.62, "in_the_perfect_film": "O at 1.80, 1.81, 1.87 and 1.96 Å; nearest metal In at 3.08 Å", "moved_from_there_Å": 0.34, "s_electrons_gained_in_r²SCAN": 0.13, "initial-state_shift_in_r²SCAN_eV": 0.26, "of_which_the_change_from_the_perfect_film_eV": 0.21, "shift_with_the_hole_eV": {"r²SCAN": -0.31, "LAK": -0.34, "HSE06": -0.33}}, {"line": "In 3d of atom 5", "is": "a metal with a share of the trapped electrons", "neighbours": "O at 2.12, 2.15, 2.18 and 2.29 Å; nearest metal Ga at 2.66 Å", "from_the_defect_Å": 1.68, "in_the_perfect_film": "O at 2.09, 2.10, 2.11, 2.19, 2.19 and 2.61 Å; nearest metal Ga at 3.15 Å", "moved_from_there_Å": 0.45, "s_electrons_gained_in_r²SCAN": 0.1, "initial-state_shift_in_r²SCAN_eV": 0.04, "of_which_the_change_from_the_perfect_film_eV": 0.32, "shift_with_the_hole_eV": {"r²SCAN": -0.49, "LAK": -0.51, "HSE06": -0.56}}], "other_atoms_within_4_Å": {"columns": "the atom (and its neighbours), its distance from the defect in Å, its initial-state shift in r²SCAN, and the change in that from the perfect film, in eV", "rows": ["In 31 (4 O and 1 H, was 6 O) 1.82 0.19 0.23", "In 10 (6 O, was 7 O) 2.37 -0.33 -0.10", "O 120 (In3Ga) 2.48 0.17 0.35", "In 6 (5 O, was 6 O) 2.60 -0.04 -0.19", "O 98 (In2Zn2, was In2Zn) 2.66 -0.63 0.10", "O 148 (InGa2) 2.72 -0.08 0.03", "O 100 (In2Zn, was In3Zn) 2.78 -0.13 -0.07", "O 92 (In3Ga) 2.90 0.53 0.19", "O 125 (In2GaZn) 2.97 0.28 -0.11", "Zn 61 (5 O, was 4 O) 3.00 -0.43 -0.26", "O 118 (In3, was In4) 3.04 -0.24 -0.11", "O 88 (In3Ga, was In2Ga) 3.04 0.46 0.03", "O 80 (In2Zn) 3.06 -0.91 -0.57", "O 106 (InGaZn) 3.13 -0.36 0.01", "O 91 (In3) 3.14 -0.41 -0.08", "O 89 (InGa2) 3.15 -0.19 -0.09", "O 77 (In2GaZn) 3.25 -0.05 -0.15", "O 155 (In2GaZn) 3.33 0.83 0.24", "O 136 (In3Ga) 3.41 -0.14 0.07", "O 123 (In2Zn) 3.44 -0.12 -0.08", "Ga 53 (4 O) 3.54 -0.40 0.00", "In 28 (5 O) 3.55 0.31 0.00", "O 134 (InGa2) 3.60 0.23 0.04", "In 14 (6 O) 3.65 0.51 0.17", "In 1 (6 O) 3.75 -0.14 -0.09", "Ga 48 (4 O) 3.77 -0.33 0.02", "O 131 (In2Ga2) 3.92 0.30 0.12", "Ga 44 (5 O) 3.97 0.22 0.00"]}, "initial-state_shifts_in_r²SCAN_of_the_cell's_98_O": {"mean_change_from_the_perfect_film_of_the_19_within_4_Å_eV": -0.05, "greatest_eV": {"here": 1.14, "at_the_same_sites_in_the_perfect_film": 1.22}, "number_over_+0.8_eV": {"here": 2, "at_the_same_sites_in_the_perfect_film": 1}}, "rough_addition_to_the_shifts_beside_the_defect_if_it_were_alone,_with_no_background_or_free_carriers,_as_a_point_charge_in_the_film's_calculated_static_permittivity_eV": -0.19, "mean_seconds_for_one_hole_on_16_vCPUs,_with_the_last_two_starting_from_r²SCAN's_orbitals": {"the start in PBEsol": 266, "r²SCAN": 451, "LAK": 572, "HSE06": 2534}, "run_times": ["r²SCAN ground state, with core levels and field gradients, in VASP, 2 runs (171 atoms): 487 to 757 s each on 16 vCPUs (AMD EPYC).", "single points with a core hole in r²SCAN, then LAK, then HSE06, in VASP, 4 runs (171 atoms): 2,730 to 5,048 s each on 16 vCPUs (AMD EPYC, Intel Xeon).", "LAK ground state, with core levels and field gradients, in VASP (171 atoms): 784 s on 16 vCPUs (AMD EPYC).", "HSE06 ground state, with core levels and field gradients, in VASP (171 atoms): 3,105 s on 16 vCPUs (Intel Xeon)."]}